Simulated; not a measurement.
{"formula": "OsGa3", "space_group": "P4_2/mnm", "property": "Mössbauer parameters", "of": {"nucleus": "189Os"}, "method": {"name": "r²SCAN", "program": "dft", "known_error": "These runs use's own PAW data, which differ from the ground state's."}, "notes": ["The parameters are for atoms at rest. Velocities are for the γ ray of 36.2 keV. The coupling is eQVzz, for the ground level's tabulated quadrupole moment Q of +860 mb (Stone, IAEA, INDC(NDS)-0833, 2021).", "The isomer shift is against a source of ¹⁸⁹Ir, from the density at the nucleus by a straight line that is fitted to the measured shifts of 5 sites. So few sites, none of them in an alloy, make the known error itself unsure, and three of them are complex ions, which we calculated in salts of our own choice. We haven't compared this nucleus's calculated couplings with measured ones.", "Spin–orbit coupling is left out, which can move the gradients at and beside Os. In our tests it moved some heavy elements' by next to nothing, and Bi's in Bi₂Se₃ by over half.", "The remaining notes are on the crystal's structure and ground state.", "In an intermetallic compound, boride, carbide or silicide of a transition metal, the gap in r²SCAN can be too wide as well as too narrow."], "values": {"sites": {"Os": {"isomer_shift_mm_per_s": 0.43, "quadrupole_coupling_mm_per_s": -3.49, "Vzz_1e21_V_per_m2": -4.91, "asymmetry": 0.1, "Vzz_axis": "at right angles to c"}}}, "structure": {"cell": {"a": 6.483, "c": 6.788}, "sites": [["Os", "4f", 0.161, 0.161, 0], ["Ga", "4c", 0, 0.5, 0], ["Ga", "8j", 0.3456, 0.3456, 0.266]], "relaxed_in": "r²SCAN", "starting_structure": "a calculated one from the Materials Project"}, "ground_state": {"method": "r²SCAN", "program": "dft", "energy_above_hull_meV_per_atom": 0, "magnetic_order": "none"}, "notes_on_the_results": {"notes": ["By Löwdin's projections in the DFT code, Os's d orbitals hold 7.24 electrons, and dxy + dx²−y² − (dxz + dyz)/2 − dz² is 0.00, with z along the axis of Vzz. These counts move charge from anions to cations, so they compare only between sites with like neighbours, and to about 0.03 electron. A positive imbalance makes Vzz more positive, but uneven p orbitals, which aren't counted, often outweigh it."]}, "run_times": {"this_property": ["r²SCAN single point with electric field gradients (16 atoms, 128 k-points): 26 s on 4 vCPUs (Intel Xeon).", "r²SCAN single point (16 atoms, 128 k-points): 23 s on 4 vCPUs (AMD EPYC).", "Together these used 3.3 vCPU-minutes."]}}